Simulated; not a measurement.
{"formula": "BaVO(H2PO4)(PO4)·H2O", "space_group": "P2_1/c", "property": "Bader charges", "method": {"name": "r²SCAN+U (U = 1 eV on V), with Bader's analysis of the density", "program": "our DFT code", "known_error": "In our tests on over 100 crystals, our DFT code's and VASP's mean charges of an element differed by 0.01 e in the median, and by about 0.3 e at most, in perchlorates, where our DFT code's match a calculation with all the electrons."}, "notes": ["Sites are numbered by element in the order of the structure's list, and are given only where an element's atoms differ by 0.05 e or more.", "A Bader charge is not an oxidation state: in a salt it's usually smaller, and in an alloy it also counts how the atoms share the space.", "Our own script averages the atoms' charges, and gives any maximum of the density on a bond between two like atoms of a non-metal or metalloid to those atoms.", "The remaining notes are on the crystal's structure and ground state.", "r²SCAN+U can choose the wrong magnetic order, or give one to a crystal that really has none.", "A U can give moments to a compound with one d electron that really has none, as it does the metal SrVO₃, and VO₂, whose ions really pair."], "caution": "The crystal's structure or ground state is in some doubt; see the notes after the results.", "structure": {"cell": {"a": 10.879, "b": 6.415, "c": 13.975, "beta": 127.23}, "sites": [["Ba", "4e", 0.2058, 0.1393, 0.0525], ["V", "4e", 0.1855, 0.0167, 0.3175], ["H", "4e", 0.0698, 0.6651, 0.9506], ["H", "4e", 0.1408, 0.6432, 0.0859], ["H", "4e", 0.3614, 0.6603, 0.4727], ["H", "4e", 0.38, 0.5833, 0.2262], ["P", "4e", 0.1595, 0.5026, 0.2632], ["P", "4e", 0.4622, 0.6182, 0.1148], ["O", "4e", 0.0172, 0.0127, 0.337], ["O", "4e", 0.0737, 0.0114, 0.1729], ["O", "4e", 0.0881, 0.743, 0.0186], ["O", "4e", 0.2005, 0.1785, 0.8503], ["O", "4e", 0.2166, 0.7014, 0.3416], ["O", "4e", 0.2345, 0.0256, 0.7], ["O", "4e", 0.3276, 0.0153, 0.52], ["O", "4e", 0.3815, 0.0323, 0.3374], ["O", "4e", 0.4379, 0.6542, 0.5633], ["O", "4e", 0.4675, 0.6479, 0.2293]], "relaxed_in": "r²SCAN+U (U = 1 eV on V)", "starting_structure": "a calculated one from the Materials Project"}, "values": {"mean_charges_e": {"Ba": 1.73, "V": 2.21, "H": 0.65, "P": 3.88, "O": -1.43}, "charges_of_unlike_sites_e": {"O1": -1.5, "O2": -0.91, "O3": -1.29, "O4": -1.5, "O5": -1.51, "O6": -1.54, "O7": -1.56, "O8": -1.52, "O9": -1.47, "O10": -1.49}, "mean_basin_volumes_Å3": {"Ba": 24.3, "V": 7.3, "H": 1.4, "P": 2.8, "O": 15.1}}, "ground_state": {"method": "r²SCAN+U", "program": "our DFT code", "energy_above_hull_meV_per_atom": 0, "magnetic_order": "ferromagnetic", "kind_of_order_is_decided_in_this_method": false}, "notes_on_the_results": {"notes": ["The remaining notes are on the crystal's structure and ground state.", "The magnetic order is undecided, since the lowest states are too close to rank with confidence."]}, "run_times": {"this_property": ["Our DFT code, r²SCAN+U single point with Bader charges (72 atoms, 72 k-points, spin-polarised): 3.8 min on 16 vCPUs (AMD EPYC)."]}}